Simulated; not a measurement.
{"formula": "Zn3SnF8", "space_group": "Cm", "property": "Mössbauer parameters", "of": {"nucleus": "119Sn"}, "method": {"name": "r²SCAN", "program": "dft", "known_error": "In our tests its isomer shifts missed 27 measured ones by 0.12 mm/s on average, and its splittings were typically a quarter off, and too large for tin(II)."}, "notes": ["The parameters are for atoms at rest. Velocities are for the γ ray of 23.87 keV. The splitting has the sign of eQVzz, for the excited level's tabulated quadrupole moment Q of −132 mb (Stone, IAEA, INDC(NDS)-0833, 2021).", "The isomer shift is against CaSnO₃ or SnO₂, from the density at the nucleus by a straight line that is fitted to the measured shifts of 27 sites. How well it ranks similar crystals hasn't been tested.", "Spin–orbit coupling is left out, which can move the gradients at and beside Sn. In our tests it moved some heavy elements' by next to nothing, and Bi's in Bi₂Se₃ by over half.", "The remaining notes are on the crystal's structure and ground state.", "The gap of a halide in r²SCAN is typically 25 to 35% too narrow, by our tests."], "structure": {"cell": {"a": 12.003, "b": 4.067, "c": 8.675, "beta": 118.45}, "sites": [["Zn", "2a", 0, 0, 0], ["Zn", "2a", 0.097, 0, 0.4686], ["Zn", "2a", 0.2735, 0, 0.9346], ["Sn", "2a", 0.3618, 0, 0.442], ["F", "2a", 0.0882, 0, 0.8658], ["F", "2a", 0.1112, 0, 0.2589], ["F", "2a", 0.2381, 0, 0.6892], ["F", "2a", 0.31, 0, 0.1824], ["F", "2a", 0.4692, 0, 0.9982], ["F", "2a", 0.5572, 0, 0.4784], ["F", "2a", 0.8195, 0, 0.9515], ["F", "2a", 0.9141, 0, 0.4002]], "relaxed_in": "r²SCAN", "starting_structure": "a calculated one from the Alexandria database"}, "values": {"sites": {"Sn": {"isomer_shift_mm_per_s": 3.46, "quadrupole_splitting_mm_per_s": 2.06, "Vzz_1e21_V_per_m2": -24.9, "asymmetry": 0.07, "Vzz_axis": "at 26° to its shortest bond (to F)"}}}, "ground_state": {"method": "r²SCAN", "program": "dft", "energy_above_hull_meV_per_atom": 102, "magnetic_order": "none"}, "notes_on_the_results": {"notes": ["By Löwdin's projections, Sn's valence shell holds 1.77 s and 1.11 p electrons, of which the p orbital along the axis of Vzz holds 0.52 electrons, and the two across it 0.30 each on average. These counts move charge from anions to cations, so they compare only between sites with like neighbours, and to about 0.03 electron. In our tests such counts followed large changes of a gradient, but not always those of about 10%. In a few test crystals an s electron was worth about +3.6 mm/s of shift, and a p electron −0.4."]}, "run_times": {"this_property": ["r²SCAN single point with electric field gradients (12 atoms, 216 k-points): 24 s on 4 vCPUs (AMD EPYC).", "r²SCAN single point (12 atoms, 216 k-points): 31 s on 4 vCPUs (AMD EPYC).", "Together these used 3.7 vCPU-minutes."]}}